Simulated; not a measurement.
{"material": "amorphous Sb₄₄Se₅₆", "family": "infrared chalcogenide glasses", "design": {"base": "Se", "second": "Sb", "second_percent": 44, "third": null, "third_percent": 0, "fourth": null, "fourth_percent": 0}, "nominal_atomic_percent": {"Sb": 44.0, "Se": 56.0}, "method": "One cell of this glass, which learned potentials quenched from the melt and DFT then relaxed. One cell's values scatter about the glass's. The melts were cooled under a load, which was chosen to bring six trial glasses near their measured densities. So fast a quench leaves more disorder than a real glass has, and the composition may really crystallise or unmix. VASP then calculated the cells in r²SCAN+rVV10 at one k-point, without spin. A cell counts as relaxed if no force is over 0.15 eV/Å. A learned potential proposes how the ions follow a strain or a field, and directions in which it slides are pinned. That can leave one cell's modulus a fifth too high. The moduli are Voigt's averages, an upper bound. Neighbours are counted within 0.4 Å of the sum of their covalent radii but not across four-membered rings, and their means are over the atoms. The mean bond length averages each kind of bond's median. The formation energy is from the elements' crystals and molecules, whose runs had their own cutoff and k-meshes, with no correction. The electrons' responses are plain r²SCAN's. The spectrum is of independent electrons on a finer mesh, with the empty bands raised by HSE06's shift. Tauc's line is fitted where α is 100,000 to 400,000 per cm. The index is at 1550 nm, from that spectrum alone. The index leaves out the defects' absorption, below the Tauc gap or under 0.25 eV in r²SCAN. A nearly gapless cell's index can be a fifth from the others'.", "check_against_measurements": {"summary": "Against measurements on chalcogenide films and glasses, this method's mean error, and its root-mean-square error in a change, were: density 3% low and 4% (32 cases, and 1 with no value); Young's modulus 14% low and 20% (32 cases); index 7% high and 11% (18 cases); dielectric constant κ 4% high and 24% (8 cases, and 2 with no value); Tauc gap 22% low and 29% (27 cases). Over amorphous materials of all sorts, they were 1% high and 2% for 50 bond lengths, and 1% high and 13% for 53 coordination numbers. Between like materials the Tauc gap did no better than predicting no change. There were too few cases to judge dielectric constant κ. No formation energy or thermal conductivity was compared.", "properties": {"density": {"bar": "met", "least_change_taken_as_resolved": "10%"}, "Young's modulus": {"bar": "missed, with an error in a change of 20%, against a bar of 13% and 44% for predicting no change", "least_change_taken_as_resolved": "22%"}, "refractive index": {"bar": "missed, with an error in a change of 11%, against a bar of 3.5% and 22% for predicting no change", "least_change_taken_as_resolved": "13%"}, "mean bond length": {"bar": "missed, with an error in a change of 2.7% among films, against a bar of 2% and 22% for predicting no change", "least_change_taken_as_resolved": "4%"}, "mean coordination number": {"bar": "missed, with an error in a change of 13% (15% among films), against a bar of 10% and 69% for predicting no change", "least_change_taken_as_resolved": "17%"}}, "failed": {"Tauc gap, between like materials": "an error in a change of 29%, against a bar of 9% and 24% for predicting no change"}}, "atoms_in_the_cell": {"Sb": 44, "Se": 56}, "density_g_per_cm3": 5.31, "youngs_modulus_gpa": 19.143, "mean_coordination": 2.56, "mean_bond_length_angstrom": 2.667, "formation_energy_ev_per_atom": -0.167, "static_dielectric_constant": 30.29, "refractive_index": 3.491, "tauc_gap_ev": 1.187, "bulk_modulus_gpa": 18.516, "shear_modulus_gpa": 7.209, "electronic_dielectric_constant": 11.346, "hse06_gap_between_levels_at_gamma_ev": 1.328, "failures": [], "structure_from_the_learned_potential": {"cubic_cell_side_angstrom": 14.475, "positions_angstrom": {"Sb": [[1.869, 4.157, 14.369], [4.713, 12.516, 9.189], [12.16, 7.618, 12.793], [10.388, 0.463, 11.429], [1.703, 11.179, 11.436], [5.724, 9.804, 2.606], [0.197, 9.481, 6.249], [9.076, 7.329, 5.157], [1.085, 14.173, 7.841], [4.654, 5.826, 5.272], [5.859, 8.398, 11.304], [14.146, 2.735, 1.274], [0.254, 14.276, 3.61], [2.996, 5.895, 2.843], [2.721, 11.959, 1.453], [12.243, 7.457, 9.091], [13.497, 11.1, 8.364], [12.041, 6.395, 3.109], [12.881, 11.748, 13.366], [1.869, 7.043, 11.548], [1.896, 3.472, 10.37], [8.169, 1.222, 4.526], [4.576, 2.329, 7.11], [10.207, 10.575, 3.052], [3.621, 12.19, 5.275], [8.359, 9.079, 14.179], [9.732, 5.101, 12.122], [3.263, 8.304, 6.004], [13.648, 4.172, 8.074], [7.595, 12.926, 4.999], [5.729, 9.748, 8.75], [10.088, 3.355, 1.434], [5.173, 1.842, 1.739], [2.33, 0.219, 12.476], [7.6, 5.797, 1.768], [2.485, 3.192, 3.865], [6.917, 14.146, 12.911], [9.597, 12.914, 7.046], [14.004, 8.392, 2.513], [8.004, 4.514, 7.623], [10.17, 11.111, 10.38], [11.629, 1.663, 6.666], [6.738, 2.938, 11.505], [10.677, 14.258, 0.792]], "Se": [[1.576, 0.652, 1.551], [11.629, 9.624, 14.333], [8.137, 11.986, 9.014], [3.547, 8.307, 8.574], [0.369, 13.489, 11.169], [14.377, 3.208, 3.839], [11.755, 13.093, 9.936], [2.62, 4.045, 6.373], [9.322, 1.033, 7.678], [5.285, 4.438, 1.447], [5.578, 4.275, 8.574], [9.478, 12.827, 12.653], [0.971, 11.752, 3.342], [3.842, 12.448, 12.233], [7.085, 10.433, 12.307], [9.943, 7.57, 11.302], [11.389, 1.526, 2.691], [0.777, 6.761, 4.096], [8.281, 11.173, 1.266], [13.031, 1.72, 8.875], [12.216, 4.96, 0.924], [13.365, 8.99, 10.95], [6.711, 7.173, 3.916], [10.143, 13.1, 3.819], [5.231, 9.924, 5.512], [7.638, 1.04, 1.921], [2.342, 11.836, 8.197], [6.119, 7.993, 0.558], [9.88, 7.673, 2.27], [0.003, 7.308, 7.676], [9.079, 4.275, 3.607], [8.401, 1.837, 13.237], [4.796, 12.789, 2.963], [12.617, 12.613, 1.345], [11.373, 4.289, 6.755], [9.045, 3.655, 9.991], [3.535, 8.815, 12.508], [11.201, 10.047, 7.934], [6.011, 2.77, 4.981], [0.795, 6.488, 13.918], [3.226, 9.433, 1.935], [0.544, 2.805, 12.499], [3.603, 5.082, 11.479], [3.385, 1.348, 10.317], [12.084, 0.998, 13.368], [8.804, 9.911, 5.196], [12.636, 9.303, 4.613], [2.198, 0.317, 5.414], [7.408, 5.377, 13.025], [13.116, 5.214, 10.375], [0.705, 10.603, 13.83], [6.876, 0.396, 10.44], [5.405, 13.501, 6.73], [4.872, 1.588, 13.608], [8.033, 7.076, 7.721], [13.575, 13.049, 6.581]]}}, "structure_relaxed_by_dft": {"cubic_cell_side_angstrom": 14.515, "positions_angstrom": {"Sb": [[1.958, 4.152, 14.32], [4.62, 12.614, 9.192], [12.12, 7.597, 12.926], [10.358, 0.446, 11.462], [1.729, 11.159, 11.475], [5.839, 9.938, 2.682], [0.179, 9.471, 6.368], [9.152, 7.377, 5.212], [1.11, 14.188, 7.787], [4.75, 5.955, 5.296], [5.715, 8.441, 11.302], [14.259, 2.663, 1.304], [0.226, 14.213, 3.642], [3.033, 5.94, 2.915], [2.747, 11.92, 1.497], [12.201, 7.478, 9.206], [13.553, 11.143, 8.426], [12.001, 6.397, 3.122], [12.921, 11.753, 13.419], [1.767, 7.064, 11.595], [1.824, 3.456, 10.372], [8.173, 1.278, 4.545], [4.685, 2.394, 7.193], [10.288, 10.607, 3.009], [3.723, 12.247, 5.282], [8.375, 9.226, 14.165], [9.603, 5.103, 12.207], [3.341, 8.469, 5.801], [13.68, 4.171, 8.132], [7.671, 12.979, 4.982], [5.604, 9.798, 8.779], [10.198, 3.362, 1.378], [5.188, 1.913, 1.626], [2.324, 0.194, 12.468], [7.711, 5.849, 1.719], [2.582, 3.225, 3.902], [6.933, 14.179, 12.899], [9.62, 12.954, 7.095], [14.066, 8.368, 2.643], [8.052, 4.566, 7.657], [10.167, 11.085, 10.383], [11.61, 1.65, 6.691], [6.711, 2.924, 11.456], [10.7, 14.283, 0.823]], "Se": [[1.497, 0.503, 1.53], [11.723, 9.636, 14.465], [8.143, 11.876, 8.949], [3.417, 8.422, 8.459], [0.375, 13.475, 11.189], [14.515, 3.183, 3.852], [11.727, 13.089, 9.971], [2.687, 4.018, 6.43], [9.306, 1.031, 7.73], [5.323, 4.505, 1.574], [5.643, 4.394, 8.649], [9.425, 12.878, 12.716], [1.007, 11.72, 3.414], [3.854, 12.475, 12.259], [6.984, 10.474, 12.272], [9.889, 7.578, 11.444], [11.526, 1.541, 2.639], [0.821, 6.764, 4.254], [8.303, 11.282, 1.28], [13.088, 1.704, 8.872], [12.322, 4.971, 0.956], [13.349, 8.969, 11.076], [6.791, 7.197, 3.917], [10.187, 13.111, 3.836], [5.422, 10.041, 5.561], [7.647, 1.094, 1.938], [2.354, 11.817, 8.066], [6.228, 8.039, 0.567], [9.915, 7.701, 2.166], [14.421, 7.319, 7.795], [9.262, 4.351, 3.541], [8.39, 1.841, 13.216], [4.906, 12.793, 2.902], [12.632, 12.616, 1.361], [11.436, 4.275, 6.737], [9.119, 3.704, 9.983], [3.438, 8.821, 12.604], [11.251, 10.07, 8.021], [6.081, 2.84, 5.029], [0.764, 6.449, 13.976], [3.325, 9.412, 2.051], [0.524, 2.809, 12.561], [3.503, 5.086, 11.497], [3.362, 1.366, 10.295], [12.074, 0.962, 13.392], [8.927, 9.934, 5.197], [12.69, 9.366, 4.691], [2.198, 0.307, 5.378], [7.205, 5.317, 12.937], [13.064, 5.188, 10.434], [0.706, 10.586, 13.851], [6.873, 0.288, 10.407], [5.448, 13.605, 6.764], [4.869, 1.728, 13.545], [8.141, 7.16, 7.721], [13.568, 13.088, 6.617]]}}, "run_times": ["melt and quench on a learned NEP in LAMMPS, and an anneal on PET-MAD-S 1.6, 6 runs (100 atoms): 1,279 to 1,336 s each on 4 vCPUs (Intel Xeon).", "r²SCAN+rVV10 relaxation in VASP, 6 runs (100 atoms): 529 to 1,456 s each on 16 vCPUs (AMD EPYC, Intel Xeon).", "r²SCAN response to a field in VASP, 4 runs (100 atoms): 1,819 to 2,669 s each on 16 vCPUs (AMD EPYC, Intel Xeon).", "r²SCAN+rVV10 force constants in VASP, 4 runs (100 atoms): 430 to 772 s each on 16 vCPUs (AMD EPYC, Intel Xeon).", "r²SCAN+rVV10 elastic constants in VASP, 6 runs (100 atoms): 702 to 1,080 s each on 16 vCPUs (AMD EPYC, Intel Xeon).", "HSE06 levels in VASP, 4 runs (100 atoms): 176 to 412 s each on 16 vCPUs (AMD EPYC, Intel Xeon).", "r²SCAN optical spectrum in VASP, 4 runs (100 atoms): 327 to 624 s each on 16 vCPUs (AMD EPYC, Intel Xeon)."]}